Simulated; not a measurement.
{"step": "Rh(cod)* + O* → Rh(cyclo[CH2CH2CHCHCH2CHCHCH])* + OH*", "abbreviations": {"cod": "1,5-cyclooctadiene, C8H12"}, "face": "Rh(111)", "about": "Part of a network of reactions for the thermal atomic layer deposition of Rh on itself. The slab was cut from the crystal at rev-vdW-DF2's lattice (a = 3.811 Å), and is 6.6 Å thick, with its lowest 50% of atoms held. In rev-vdW-DF2's tests of this slab with Cl, CO and an adatom, a finer k-mesh than the energies' moved an energy of adsorption by up to 0.01 eV (0.6%), a wider cell (where the site was the same) by 0.04 eV (2.1%), and more held layers by 0.06 eV (3.0%), where the percentages are of those energies' mean size. The clean slab has no moment in rev-vdW-DF2, but r²SCAN+rVV10 has a magnetic state that is 3 meV an atom lower, which isn't used.", "method": "Plane-wave PAW DFT in our DFT code. rev-vdW-DF2 made the structures and vibrations, from starts that learned potentials proposed, and r²SCAN+rVV10, optB88-vdW and RPBE are single points on those structures. optB88-vdW is close kin to rev-vdW-DF2, so their agreement shows little, and RPBE has no dispersion, so it binds large fragments too weakly. A star marks what is adsorbed. Each fragment is alone in its cell on a clean face, where a film that grows is crowded and rough. Energies are electronic, with no zero-point energy unless they say so. The slab is Rh100, with its lowest 50 atoms held, in a cell of 1.57 nm² by 25 Å, with a dipole correction. Its k-mesh is 2×2 shifted for structures and 3×3 for energies, which are extrapolated from a Gaussian smearing of 0.2 eV. Each energy had a search for lower electronic states. rev-vdW-DF2's also tested for a magnet, and the other methods have spin only where it found one. Wavenumbers are with the slab held still, so by the reduced mass the stretch of a bond to one of its atoms is too low, by up to about half where that atom is much the lighter. Reactants and products are each at their lowest found, and apart, from runs that aren't among those timed here. Atoms count as bonded within 1.22 times the sum of their covalent radii plus 0.1 Å, and hollows of different stacking aren't told apart.", "search": "The learned potential PET-MAD began 18 scans and 40 guesses with the bonds half made, and refined the lowest, which it also tried at 24 other places. Another learned potential climbed from 32 copies of the lowest tops. DFT tried 4 of the lowest paths, and a lower one may exist. Moves between sites and conformers are taken to be faster than the step. One calculator jumped between all these structures, which is the likely cause of any warning on its trajectory's energy.", "known_errors": ["Against 15 barriers of small molecules on Ru, Rh, Ir and NiAl, derived from measurements (three are those of functionals that match molecular beams, one of them RPBE), the mean absolute error was 0.41 eV (46% of the mean size) in rev-vdW-DF2, 0.50 (55%) in r²SCAN+rVV10, 0.35 (39%) in optB88-vdW and 0.16 (18%) in RPBE. On average rev-vdW-DF2 put the 7 from the gas 0.56 eV (77%) too low, the 5 splittings on the surface 0.29 eV (31%) too low and the 3 recombinations 0.28 eV (22%) too high. In rev-vdW-DF2, 29 differences between them of over 0.2 eV (0.87 on average) were 58% off, and 86% had the right sign. So rev-vdW-DF2 missed our pass mark (0.2 eV and 25%, with differences under 50% off and 85% right in sign). RPBE met it. Trends between faces are barely tested. No measured case had a halogen, a precursor or a large ligand, or was on Mo or a silicide.", "In all 26 whole reactions that were checked against tabulated enthalpies (of metal halides, carbonyls and RuO₄), all four methods put the way from the gaseous precursor to the film too far uphill, by a mean 1.6 to 1.9 eV a molecule (47% to 57% of the mean size). Their spread doesn't show this error, and how it's shared among the steps is unknown.", "A random 162 steps were searched again on PET-MAD alone, about three times as hard and from another seed. In rev-vdW-DF2 its top was over 0.1 eV lower (about 14% of a typical barrier) in 24, and that much higher in 11. Only 10 of the lower ones were converged saddles that lead to the products, and those were at most 0.5 eV lower.", "As a test of the program alone, VASP made r²SCAN+rVV10 single points on the same structures for 1099 steps of smaller fragments without spin. Its barriers differed from our DFT code's by a mean 0.004 eV (0.6% of their mean size), and by at most 0.03."], "outcome": "The top is a saddle that was converged on DFT's forces, with a negative curvature along its mode. DFT relaxations from its two sides gave the structures before and after it. Those could stop at 0.05 eV/Å, so either may be a shelf and no true minimum.", "top_above_the_reactants_eV": {"rev-vdW-DF2": 1.29, "r²SCAN+rVV10": 1.39, "optB88-vdW": 1.33, "RPBE": 1.44, "range": "0.15 eV, 11% of their mean size (0.10 eV without RPBE)"}, "reaction_energy_eV": {"rev-vdW-DF2": 0.4, "r²SCAN+rVV10": 0.38, "optB88-vdW": 0.44, "RPBE": 0.49, "range": "0.11 eV, 26% of their mean size (0.06 eV without RPBE)", "signs": "agree"}, "rates": {"about": "By transition-state theory, at kT/h over the highest in free energy of the top and the two sides, with no tunnelling, diffusion or count of equivalent paths. Where two fragments meet, a constant is per site, and is to be multiplied by both coverages. The adsorbate's atoms vibrate harmonically on a rigid slab, with imaginary modes and those under 50 cm⁻¹ raised to that, which understates the entropy of what is loosely bound.", "°C": [200, 300, 400], "forward": {"rev-vdW-DF2_zero_point_change_to_the_top_eV": -0.17, "rev-vdW-DF2_prefactor_over_the_top_at_300_°C_per_s": "4.9e+12", "log10_rate_constant_per_s": {"rev-vdW-DF2": [0.7, 2.9, 4.4], "r²SCAN+rVV10": [-0.3, 2.0, 3.7], "optB88-vdW": [0.3, 2.5, 4.1], "RPBE": [-0.9, 1.6, 3.3], "range": [1.6, 1.3, 1.1], "range_without_RPBE": [1.0, 0.9, 0.7]}}, "backward": {"rev-vdW-DF2_zero_point_change_to_the_top_eV": -0.15, "rev-vdW-DF2_prefactor_over_the_top_at_300_°C_per_s": "1.9e+12", "log10_rate_constant_per_s": {"rev-vdW-DF2": [4.5, 5.9, 6.8], "r²SCAN+rVV10": [3.2, 4.8, 5.9], "optB88-vdW": [4.4, 5.8, 6.7], "RPBE": [3.9, 5.3, 6.4], "range": [1.3, 1.1, 0.9], "range_without_RPBE": [1.3, 1.1, 0.9]}}}, "in_rev-vdW-DF2": {"apart": {"Rh(cod)*": "Rh to 3 Rh", "O*": "O to 3 Rh", "Rh(cyclo[CH2CH2CHCHCH2CHCHCH])*": "Rh to 3 Rh", "OH*": "O to 3 Rh"}, "along_the_path": {"before": {"eV_against_the_top_on_the_structures_mesh": -1.26, "parting_C6–H7_Å": 1.1, "forming_H7–O22_Å": 2.47, "bonded": "Rh to 3 Rh; O to 3 Rh"}, "top": {"eV_against_the_top_on_the_structures_mesh": 0.0, "parting_C6–H7_Å": 1.5, "forming_H7–O22_Å": 1.13, "bonded": "Rh to 3 Rh; O to 3 Rh"}, "after": {"eV_against_the_top_on_the_structures_mesh": -0.83, "parting_C6–H7_Å": 3.77, "forming_H7–O22_Å": 0.97, "bonded": "Rh to 3 Rh; O to 3 Rh"}}, "at_the_top": {"bonds_to_the_slab_Å": {"Rh1–Rh(s)": [2.51, 2.57, 2.67], "O22–Rh(s)": [2.08, 2.1, 2.14]}, "own_bonds_Å": {"Rh1–C2": 2.12, "Rh1–C4": 2.31, "C2–C4": 1.44, "C4–C6": 1.42, "C6–C9": 1.51, "Rh1–C12": 2.21, "C9–C12": 1.52, "Rh1–C14": 2.18, "C12–C14": 1.4, "C14–C16": 1.51, "C2–C19": 1.53, "C16–C19": 1.54}, "bader_charge_e": -0.29, "bader_charges_e": {"Rh1": 0.24, "C2": -0.08, "C4": -0.07, "C6": -0.13, "C9": 0.05, "C12": -0.09, "C14": -0.08, "C16": 0.05, "C19": 0.06, "O22": -0.92}, "work_function_eV": {"clean": 5.42, "with_it": 4.54}, "d_band_centre_of_the_bonded_atoms_when_clean_eV": -1.77, "largest_move_of_a_slab_atom_Å": 0.09, "wavenumbers_cm-1": "1048i 42 57 69 87 98 135 175 206 251 259 294 299 307 354 363 384 446 496 523 565 664 691 745 760 819 823 837 873 885 922 955 961 973 1006 1033 1073 1088 1128 1162 1170 1182 1217 1227 1266 1283 1316 1330 1351 1370 1414 1424 1454 1459 1477 2901 2911 2956 2958 2961 2967 2973 2992 2996 3012 3013", "structure_Å": "Rh1 0.00 0.00 2.04; C2 0.85 -1.01 3.69; H3 1.83 -1.39 3.36; C4 -0.24 -1.88 3.36; H5 0.01 -2.81 2.84; C6 -1.61 -1.74 3.75; H7 -2.34 -1.80 2.44; H8 -2.14 -2.66 4.04; C9 -2.10 -0.41 4.27; H10 -1.81 -0.23 5.32; H11 -3.20 -0.40 4.26; C12 -1.61 0.72 3.38; H13 -2.37 1.14 2.71; C14 -0.45 1.49 3.56; H15 -0.42 2.46 3.04; C16 0.56 1.32 4.67; H17 0.22 1.83 5.59; H18 1.49 1.83 4.36; C19 0.88 -0.16 4.96; H20 1.88 -0.23 5.40; H21 0.18 -0.57 5.70; O22 -2.85 -1.79 1.44; Rh(s) -1.51 -0.95 0.06; Rh(s) 1.22 -1.00 0.01; Rh(s) -0.18 1.46 0.00; Rh(s) -4.25 -0.93 0.06; Rh(s) -2.86 -3.33 0.05"}}, "notes": ["Whatever has over nine atoms other than H is in a wider cell than the rest. Each energy is taken against its own cell's clean slab."], "run_times": ["a search for a fragment's poses with the learned potential PET-MAD (121 atoms): 1,253 s on 16 vCPUs (Intel Xeon).", "a search for a step's saddles with the learned potential PET-MAD (122 atoms): 2,916 s on 16 vCPUs (AMD EPYC).", "rev-vdW-DF2 search for a saddle and its ends in our DFT code, with the learned potential PET-MAD choosing the steps, 2 runs (122 atoms): 3,695 to 4,435 s each on 16 vCPUs (Intel Xeon).", "rev-vdW-DF2 relaxation of a slab in our DFT code (100 atoms): 59 s on 16 vCPUs (AMD EPYC).", "rev-vdW-DF2 single point on a slab in our DFT code, with a search for lower electronic states, 3 runs (100 to 122 atoms): 37 to 1,122 s each on 16 vCPUs (AMD EPYC).", "r²SCAN+rVV10 single point on a slab in our DFT code, with a search for lower electronic states, 2 runs (100 to 122 atoms): 352 to 366 s each on 16 vCPUs (AMD EPYC).", "optB88-vdW single point on a slab in our DFT code, with a search for lower electronic states, 2 runs (100 to 122 atoms): 75 to 186 s each on 16 vCPUs (AMD EPYC, Intel Xeon).", "RPBE single point on a slab in our DFT code, with a search for lower electronic states, 2 runs (100 to 122 atoms): 57 to 85 s each on 16 vCPUs (AMD EPYC).", "searches for saddles and their ends with a learned potential, and not DFT (122 atoms): 18 s on one shared H100.", "rev-vdW-DF2 force constants of an adsorbate by finite differences in our DFT code, 4 runs (122 atoms): 1,089 to 2,680 s each on 16 vCPUs (AMD EPYC, Intel Xeon)."]}